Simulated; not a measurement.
{"formula": "InGa2N3", "space_group": "Cmc2_1", "property": "Seebeck coefficient against doping and temperature", "of": {"carriers": "electrons"}, "method": {"name": "Boltzmann equation at a constant relaxation time, on r²SCAN's bands with spin–orbit coupling", "program": "The DFT code and BoltzTraP2 26.3.1", "known_error": "In our only tests with gaps over 1 eV in r²SCAN, on three oxides and TiCoSb, whose gaps reach 2.2 eV, it fell short of all 14 measured coefficients, typically by a third."}, "notes": ["BoltzTraP2 interpolated the bands from 153 k-points that symmetry leaves distinct, and misses further points near the edges by about 1 meV.", "Each mass is that of one parabolic band with as many electrons and the same conductivity or Seebeck coefficient.", "The values without an axis are for grains of all orientations side by side.", "While one sign of carrier conducts, the coefficient depends on how the relaxation time changes with energy, and not on its length. The second set of values has scattering in proportion to the density of states, which in doped crystals missed measurements by more, nearly always falling short, and sometimes had the wrong sign.", "The highest power factor is sought among the dopings of 10¹⁷ to 10²¹ per cm³ that give the coefficient the carriers' own sign, and leave the Fermi level within 0.5 eV of the gap.", "Doping only moves the Fermi level in the static crystal's bands, which is crude at 10²¹ per cm³. Phonon drag and polarons are left out, and whether the crystal can be so doped or so heated isn't calculated.", "The remaining notes are on the crystal's structure and ground state.", "The gap in r²SCAN is typically 20 to 30% too narrow, by our tests."], "caution": "Some of these results are doubtful; see the notes after them.", "structure": {"cell": {"a": 9.919, "b": 5.72, "c": 5.335}, "sites": [["In", "4a", 0, 0.1751, 0], ["Ga", "8b", 0.1705, 0.3366, 0.4968], ["N", "4a", 0, 0.1926, 0.5935], ["N", "8b", 0.1804, 0.3467, 0.1304]], "relaxed_in": "r²SCAN", "starting_structure": "a calculated one from the Materials Project"}, "values": {"net_doping_per_cm3": [1e+18, 1e+19, 1e+20, 1e+21], "seebeck_coefficient_microvolt_per_K": {"300 K": [-241, -87, -24, null], "600 K": [-332, -153, -48, null], "900 K": [-389, -202, -72, null]}, "seebeck_coefficient_with_scattering_by_density_of_states_microvolt_per_K": {"300 K": [-191, -52, -7, null], "600 K": [-276, -103, -15, null], "900 K": [-328, -144, -25, null]}, "seebeck_coefficient_by_axis_microvolt_per_K": {"a": {"300 K": [-241, -87, -24, null], "600 K": [-332, -153, -48, null], "900 K": [-389, -202, -72, null]}, "b": {"300 K": [-241, -87, -24, null], "600 K": [-332, -153, -48, null], "900 K": [-389, -202, -72, null]}, "c": {"300 K": [-242, -87, -24, null], "600 K": [-332, -153, -48, null], "900 K": [-389, -202, -72, null]}}, "conductivity_over_relaxation_time_1e18_per_ohm_m_s": {"300 K": [0.19, 1.8, 13, null], "600 K": [0.18, 1.7, 12, null], "900 K": [0.16, 1.6, 12, null]}, "conductivity_over_relaxation_time_by_axis_1e18_per_ohm_m_s": {"a": {"300 K": [0.19, 1.7, 12, null], "600 K": [0.17, 1.6, 12, null], "900 K": [0.16, 1.5, 12, null]}, "b": {"300 K": [0.19, 1.8, 12, null], "600 K": [0.18, 1.7, 12, null], "900 K": [0.16, 1.6, 12, null]}, "c": {"300 K": [0.2, 1.8, 13, null], "600 K": [0.18, 1.7, 13, null], "900 K": [0.17, 1.6, 12, null]}}, "undoped_seebeck_coefficient_microvolt_per_K": {"900 K": -606}, "undoped_seebeck_coefficient_with_scattering_by_density_of_states_microvolt_per_K": {"900 K": -738}, "undoped_seebeck_coefficient_by_axis_microvolt_per_K": {"a": {"900 K": -598}, "b": {"900 K": -599}, "c": {"900 K": -621}}, "undoped_conductivity_over_relaxation_time_1e18_per_ohm_m_s": {"900 K": 0.0015}, "undoped_conductivity_over_relaxation_time_by_axis_1e18_per_ohm_m_s": {"a": {"900 K": 0.0015}, "b": {"900 K": 0.0015}, "c": {"900 K": 0.0015}}, "undoped_carriers_of_each_sign_per_cm3": {"900 K": 8100000000000000.0}, "fermi_level_above_the_conduction_band_bottom_eV": {"300 K": [0.0, 0.11, 0.44, null], "600 K": [-0.06, 0.09, 0.43, null], "900 K": [-0.15, 0.05, 0.42, null]}, "conductivity_mass_in_electron_masses": {"300 K": [0.15, 0.16, 0.23, null], "600 K": [0.16, 0.17, 0.23, null], "900 K": [0.17, 0.18, 0.23, null]}, "seebeck_mass_in_electron_masses": {"300 K": [0.14, 0.14, 0.17, null], "600 K": [0.14, 0.15, 0.17, null], "900 K": [0.15, 0.15, 0.18, null]}, "highest_power_factor_over_relaxation_time_1e10_W_per_m_K2_s": {"300 K": 1.5, "600 K": 4.0, "900 K": 7.2}, "doping_at_that_power_factor_per_cm3": {"300 K": 4e+18, "600 K": 1e+19, "900 K": 3e+19}, "seebeck_coefficient_at_that_power_factor_microvolt_per_K": {"300 K": -132, "600 K": -136, "900 K": -135}, "gap_of_these_bands_eV": 1.39}, "ground_state": {"method": "r²SCAN", "program": "dft", "energy_above_hull_meV_per_atom": 12, "magnetic_order": "none"}, "notes_on_the_results": {"notes": ["The bands have a gap of 1.39 eV, against a gap of 1.39 eV without spin–orbit coupling.", "Within 0.3 eV of their bottom, the conduction bands have minima at Γ (one valley).", "The undoped values hang on the gap, and the coefficient above all on the assumption that electrons and holes have the same relaxation time. At 900 K they hold only for a perfect crystal, since a real one's defects can outnumber so few carriers. At 900 K the coefficient can be tens of μV/K off, since the sums count no state over 18 kT from the Fermi level. At 300 and 600 K the gap is too wide for the sums to give them.", "A null Seebeck coefficient at one doping is where the Fermi level would lie over 0.5 eV beyond the gap, which wasn't calculated."]}, "run_times": {"this_property": ["r²SCAN+SOC single point with band energies, 4 runs (12 atoms, 72 k-points): from 13 s (bands at 31 k-points) to 18 s (bands at 63 k-points) on 16 vCPUs (AMD EPYC), summing to 63 s.", "BoltzTraP2, band interpolation and Boltzmann transport (12 atoms, 14 bands, 153 irreducible k-points): 18 s on 4 vCPUs (AMD EPYC).", "BoltzTraP2, band interpolation and search for valleys (12 atoms, 14 bands, 153 irreducible k-points): 14 s on 4 vCPUs (AMD EPYC).", "Together these used 19 vCPU-minutes."]}}